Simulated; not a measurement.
{"formula": "MgCoGa", "space_group": "Pmmm", "property": "plasma frequency and Fermi velocity", "method": {"name": "r²SCAN", "program": "The DFT code and BoltzTraP2 26.3.1", "known_error": "In our tests on 28 metals, its plasma frequencies missed the measured ones by 13% in the median and were mostly too high, most of all in the magnets Fe and FeSn, at 1.7 and 2.6 times the measured."}, "notes": ["These are the figures of the magnetic order that is given, and can change much with that order.", "The remaining notes are on the crystal's structure and ground state.", "r²SCAN puts the magnetic metals Cr, Fe and Co too low in energy beside many of their compounds, so one that has been made can seem unstable, most of all where that element is among its competing phases.", "r²SCAN can give a metal moments that are too large, or that the real one lacks, and can choose the wrong order."], "caution": "Some of these results are doubtful; see the notes after them.", "values": {"plasma_frequency_eV": null, "rms_fermi_velocity_1e5_m_per_s": null, "resistivity_times_mean_free_path_1e-16_ohm_m2": null}, "structure": {"cell": {"a": 2.776, "b": 3.92, "c": 4.528}, "sites": [["Mg", "1a", 0, 0, 0], ["Co", "1d", 0.5, 0, 0.5], ["Ga", "1g", 0, 0.5, 0.5]], "relaxed_in": "r²SCAN", "starting_structure": "a calculated one from the Alexandria database"}, "ground_state": {"method": "r²SCAN", "program": "dft", "energy_above_hull_meV_per_atom": 92, "magnetic_order": "antiferromagnetic"}, "notes_on_the_results": {"notes": ["BoltzTraP2 interpolated the bands from 888 irreducible k-points. The sums over the Fermi surface are at 300 K, without spin–orbit coupling. The plasma frequency is Drude's, unscreened. All electrons are taken to have one mean free path λ, which isn't calculated. Correlations that make electrons heavier are left out. The figures below failed a check, so they are only a guide, and aren't given as values.", "The plasma frequency is 0.39 eV along a, 0.35 along c and 0.32 along b, with a root mean square of 0.35. The root-mean-square velocity is 2.32 × 10⁵ m/s. On their own k-mesh, these sums have 0.015 states per eV and atom at the Fermi level.", "The resistivity times λ is 871 × 10⁻¹⁶ Ω m² along a, 897 along c and 1400 along b, with a harmonic mean of 999. A product of over 999 isn't given as a value, since it is only rough, and the k-mesh's noise can make it far too low.", "With under 0.02 states per eV and atom at the Fermi level the sums are unsure, since the k-meshes may miss or misjudge such small pockets of carriers.", "The remaining notes are on the crystal's structure and ground state.", "The crystal lies 92 meV per atom above another structure of this formula, one from OQMD in space group Imma."]}, "run_times": {"this_property": ["r²SCAN single point with band energies, 5 runs (6 atoms, 10×10×10 k-mesh, spin-polarised): from 7 s (bands at 320 k-points) to 16 s (bands at 888 k-points) on 16 vCPUs, summing to 62 s.", "BoltzTraP2, band interpolation and Boltzmann transport, 3 runs (6 atoms, 8 bands): from 4 s (135 irreducible k-points) to 7 s (888 irreducible k-points) on 4 vCPUs (AMD EPYC), summing to 15 s.", "Together these used 18 vCPU-minutes."]}}